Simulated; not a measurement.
{"series": "Permittivity and gap: perovskite CaHfO₃, as a (hkl) film at 0% biaxial strain", "what_changes": "the film's plane", "about": "These values are gathered from the members' own records, and the series may have further members that aren't given here. A pair of members is compared in the methods that have both. The methods disagree on it if two put it in opposite orders, each by more than any stated margin, and it's otherwise too close to tell if one is within that margin. Signs are counted likewise. A percentage is null where the mean size is within the margin. Agreement between methods doesn't show that they're right.", "quantities": [{"quantity": "1000 over the static permittivity normal to the film", "methods_and_checks": ["DFT in VASP at 0 K, in small ordered cells, from structures that the learned potential PET-MAD proposed. Each functional has its own relaxations. A ferroelectric cell's permittivity is that of one frozen domain. So a dopant or strain that makes it more polar can lower it here, and yet raise it at room temperature, by bringing the Curie point nearer. No such permittivity has a check against measurements. Of the checks against measurements that bear on such cells, r²SCAN+rVV10 passed 2 and missed 1, as the members' records say."], "members": [{"member": "(001)", "note": "Its own record lists a doubt.", "r²SCAN+rVV10": 42.6, "PBEsol": 39.1, "LDA": 41.8}, {"member": "(110)", "r²SCAN+rVV10": 31.8, "PBEsol": 27.1, "LDA": 28.6}, {"member": "(111)", "r²SCAN+rVV10": 35.0, "PBEsol": 30.8, "LDA": 32.9}], "agreement": {"margin": 0.5, "all methods": {"on_each_member's_sign": {"agree": 3, "disagree": 0}, "on_each_pair's_order": {"agree": 3, "disagree": 0}}, "PBEsol against r²SCAN+rVV10": {"on_each_member's_sign": {"agree": 3, "disagree": 0}, "on_each_pair's_order": {"agree": 3, "disagree": 0}, "mean_difference": -4.13, "mean_absolute_difference_as_percent_of_the_mean_size": 11.3, "mean_absolute_difference_in_changes_between_members_as_percent_of_their_mean_size": 11.1}, "LDA against r²SCAN+rVV10": {"on_each_member's_sign": {"agree": 3, "disagree": 0}, "on_each_pair's_order": {"agree": 3, "disagree": 0}, "mean_difference": -2.03, "mean_absolute_difference_as_percent_of_the_mean_size": 5.6, "mean_absolute_difference_in_changes_between_members_as_percent_of_their_mean_size": 22.2}}}, {"quantity": "1000 over the mean static permittivity", "methods_and_checks": ["DFT in VASP at 0 K, in small ordered cells, from structures that the learned potential PET-MAD proposed. Each functional has its own relaxations. A ferroelectric cell's permittivity is that of one frozen domain. So a dopant or strain that makes it more polar can lower it here, and yet raise it at room temperature, by bringing the Curie point nearer. No such permittivity has a check against measurements. Of the checks against measurements that bear on such cells, r²SCAN+rVV10 passed 2 and missed 1, as the members' records say."], "members": [{"member": "(001)", "note": "Its own record lists a doubt.", "r²SCAN+rVV10": 36.6, "PBEsol": 32.4, "LDA": 34.5}, {"member": "(110)", "r²SCAN+rVV10": 35.1, "PBEsol": 30.7, "LDA": 32.6}, {"member": "(111)", "r²SCAN+rVV10": 34.8, "PBEsol": 30.6, "LDA": 32.6}], "agreement": {"margin": 0.5, "all methods": {"on_each_member's_sign": {"agree": 3, "disagree": 0}, "on_each_pair's_order": {"agree": 2, "disagree": 0, "too_close_to_tell": 1}}, "PBEsol against r²SCAN+rVV10": {"on_each_member's_sign": {"agree": 3, "disagree": 0}, "on_each_pair's_order": {"agree": 2, "disagree": 0, "too_close_to_tell": 1}, "mean_difference": -4.27, "mean_absolute_difference_as_percent_of_the_mean_size": 12.0, "mean_absolute_difference_in_changes_between_members_as_percent_of_their_mean_size": 11.1}, "LDA against r²SCAN+rVV10": {"on_each_member's_sign": {"agree": 3, "disagree": 0}, "on_each_pair's_order": {"agree": 2, "disagree": 0, "too_close_to_tell": 1}, "mean_difference": -2.27, "mean_absolute_difference_as_percent_of_the_mean_size": 6.4, "mean_absolute_difference_in_changes_between_members_as_percent_of_their_mean_size": 22.2}}}, {"quantity": "the permittivity between fields of ±1 MV/cm normal to the film", "methods_and_checks": ["DFT in VASP at 0 K, in small ordered cells, from structures that the learned potential PET-MAD proposed. Each functional has its own relaxations. For such cells it has no check against measurements."], "members": [{"member": "(001)", "note": "Its own record lists a doubt.", "r²SCAN+rVV10": 23.4, "PBEsol": 25.6, "LDA": 23.9}, {"member": "(110)", "r²SCAN+rVV10": 31.3, "PBEsol": 36.9, "LDA": 34.9}, {"member": "(111)", "r²SCAN+rVV10": 28.4, "PBEsol": 32.3, "LDA": 30.3}], "agreement": {"margin": 0.9, "all methods": {"on_each_member's_sign": {"agree": 3, "disagree": 0}, "on_each_pair's_order": {"agree": 3, "disagree": 0}}, "PBEsol against r²SCAN+rVV10": {"on_each_member's_sign": {"agree": 3, "disagree": 0}, "on_each_pair's_order": {"agree": 3, "disagree": 0}, "mean_difference": 3.9, "mean_absolute_difference_as_percent_of_the_mean_size": 14.1, "mean_absolute_difference_in_changes_between_members_as_percent_of_their_mean_size": 43.0}, "LDA against r²SCAN+rVV10": {"on_each_member's_sign": {"agree": 3, "disagree": 0}, "on_each_pair's_order": {"agree": 3, "disagree": 0}, "mean_difference": 2.0, "mean_absolute_difference_as_percent_of_the_mean_size": 7.2, "mean_absolute_difference_in_changes_between_members_as_percent_of_their_mean_size": 39.2}}}, {"quantity": "the gap, in eV", "methods_and_checks": ["DFT in VASP at 0 K, in small ordered cells, from structures that the learned potential PET-MAD proposed. Each functional has its own relaxations, but for the hybrids and any G₀W₀, which are on the r²SCAN+rVV10 structures. Of the checks against measurements that bear on such cells, HSE06 passed 1 and missed none, as the members' records say."], "members": [{"member": "(001)", "note": "Its own record lists a doubt.", "r²SCAN+rVV10": 5.05, "PBEsol": 4.45, "LDA": 4.43, "HSE06": 6.17, "dielectric-dependent hybrid": 6.69}, {"member": "(110)", "r²SCAN+rVV10": 4.99, "PBEsol": 4.39, "LDA": 4.36, "HSE06": 6.11, "dielectric-dependent hybrid": 6.63}, {"member": "(111)", "r²SCAN+rVV10": 4.97, "PBEsol": 4.36, "LDA": 4.33, "HSE06": 6.08, "dielectric-dependent hybrid": 6.6}], "agreement": {"margin": 0.02, "all methods": {"on_each_member's_sign": {"agree": 3, "disagree": 0}, "on_each_pair's_order": {"agree": 2, "disagree": 0, "too_close_to_tell": 1}}, "PBEsol against r²SCAN+rVV10": {"on_each_member's_sign": {"agree": 3, "disagree": 0}, "on_each_pair's_order": {"agree": 2, "disagree": 0, "too_close_to_tell": 1}, "mean_difference": -0.603, "mean_absolute_difference_as_percent_of_the_mean_size": 12.1, "mean_absolute_difference_in_changes_between_members_as_percent_of_their_mean_size": 12.5}, "LDA against r²SCAN+rVV10": {"on_each_member's_sign": {"agree": 3, "disagree": 0}, "on_each_pair's_order": {"agree": 2, "disagree": 0, "too_close_to_tell": 1}, "mean_difference": -0.63, "mean_absolute_difference_as_percent_of_the_mean_size": 12.6, "mean_absolute_difference_in_changes_between_members_as_percent_of_their_mean_size": 25.0}, "HSE06 against r²SCAN+rVV10": {"on_each_member's_sign": {"agree": 3, "disagree": 0}, "on_each_pair's_order": {"agree": 2, "disagree": 0, "too_close_to_tell": 1}, "mean_difference": 1.12, "mean_absolute_difference_as_percent_of_the_mean_size": 22.3, "mean_absolute_difference_in_changes_between_members_as_percent_of_their_mean_size": 12.5}, "dielectric-dependent hybrid against r²SCAN+rVV10": {"on_each_member's_sign": {"agree": 3, "disagree": 0}, "on_each_pair's_order": {"agree": 2, "disagree": 0, "too_close_to_tell": 1}, "mean_difference": 1.64, "mean_absolute_difference_as_percent_of_the_mean_size": 32.7, "mean_absolute_difference_in_changes_between_members_as_percent_of_their_mean_size": 12.5}}}]}